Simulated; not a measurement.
{"formula": "LaPSe4", "space_group": "P2_1/m", "property": "core-level shift in X-ray photoemission", "of": {"line": "La 3d", "reference": "fcc lanthanum, in space group 225"}, "method": {"name": "r²SCAN without spin–orbit coupling, with a core electron taken out of one atom in a supercell of 24 atoms, and the valence electrons relaxed (ΔSCF). Our own script subtracts the reference crystal's result", "program": "VASP 6.6.1, with our DFT code and pydefect 0.10.1 for a charged supercell's images", "known_error": "We have set no line of La against a measurement, and it may miss by more than other elements' did. In our tests on 31 lines of mostly covalent crystals with a gap and no oxygen or halogen, it missed the measured shifts by 0.3 eV on average, usually too high, and by about 0.9 in diamond, AlN and ZnS, while in ionic oxides most shifts were about 1 eV too high."}, "notes": ["The hole leaves the supercell charged. The screening part includes a correction of +0.39 eV for its periodic images, with the electrons' permittivity of 5.0 to 6.6 that our DFT code gives in r²SCAN.", "Counted from the valence band's top, as the known error's measurements of such crystals are too, a shift tells as much of that top as of the atom's charge. Counted from the Fermi level, as most spectra are, the line would lie higher by up to that top's real distance from the conduction band. The top is r²SCAN's, whose error differs between kinds of state, so a small shift between two crystals with unlike tops may be the functional's.", "A real line of La is often split, since a hole can change the filling of the f shell or couple to it, and this gives only one energy for it. The shell needn't screen the hole here as it does in the reference, which can itself shift the line by 1 eV or more. In our tests, a second code's shift was 0.7 eV lower than VASP's for La in LaN, and 1.2 for Ce in CeO₂.", "A positive shift is a higher binding energy than the reference's. The initial-state part is from the level's depth in the ground state, and the screening part is positive where the hole is screened less well than in the reference. Satellites, vibrations and surfaces are left out.", "The level's depth is from the crystal's own cell, and the screening part from two runs of the supercell with the same settings, with the hole and without. There the hole's atom is a species of its own, and the others may have softer PAW files.", "The reference was calculated at its structure as relaxed in r²SCAN.", "The remaining notes are on the crystal's structure and ground state.", "The gap in r²SCAN+rVV10 is typically 20 to 30% too narrow, by our tests."], "caution": "The crystal's structure or ground state is in some doubt; see the notes after the results.", "structure": {"cell": {"a": 6.877, "b": 6.819, "c": 7.355, "beta": 93.87}, "sites": [["La", "2e", 0.2149, 0.25, 0.435], ["P", "2e", 0.705, 0.25, 0.2842], ["Se", "2e", 0.4435, 0.25, 0.1047], ["Se", "2e", 0.6469, 0.25, 0.5808], ["Se", "4f", 0.1039, 0.0037, 0.7639]], "relaxed_in": "r²SCAN+rVV10", "starting_structure": "a calculated one from the Open Quantum Materials Database"}, "values": {"binding_energy_shift_eV": 0.77, "initial_state_part_eV": -0.79, "screening_part_eV": 1.57, "counted_from": "the valence band's top", "reference_counted_from": "the Fermi level"}, "ground_state": {"method": "r²SCAN+rVV10", "program": "our DFT code", "energy_above_hull_meV_per_atom": 37, "magnetic_order": "none"}, "notes_on_the_results": {"notes": ["Only the shift is given, since we have no measured line of the reference to set a scale.", "The remaining notes are on the crystal's structure and ground state.", "The crystal's relaxation began in space group P-1 with 12 atoms in the primitive cell, and ended within 0.03 Å of the higher symmetry of space group P2_1/m.", "The crystal lies 37 meV per atom above another structure of this formula, one built by analogy with a form of LaPS₄, in space group I4_1/acd."]}, "run_times": {"this_property": ["Our DFT code, r²SCAN DFPT permittivity and Born charges with their ground state (12 atoms, 54 k-points, further k-points of its own for the field's response): 64 s on 16 vCPUs (Intel Xeon).", "pydefect, image-charge correction: 2 s on 4 vCPUs (AMD EPYC).", "Its runs, timed or not, include those on its reference."]}}